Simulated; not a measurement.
{"material": "amorphous SiO₂/largely crystalline HfO₂ with an oxide layer of Zr, at 10.9×10¹⁴ cations/cm²", "family": "thinner and thicker dipole layers between amorphous silica and largely crystalline hafnia", "design": {"dopant": "Zr", "codopant": null, "share": 50, "cations": 12}, "added_cations_1e14_per_cm2": {"Zr": 10.88}, "method": "Learned potentials made this structure. NEP89 quenched the two films, and PET-MAD relaxed them, and then, with every mass set to 25 u, melted the middle of the stack at 5000 K, held it at 3200 K for 4.5 ps, cooled it to 1400 K in 9 ps and then to 100 K, and relaxed it. r²SCAN at 500 eV (PAW, Γ point, dipole correction) then relaxed it for up to 12 steps, towards 0.12 eV/Å. Atoms tagged 0 stayed where the potentials put them, and those tagged 2 moved as one body. The undoped stacks' and crystalline oxides' values were calculated beforehand in the DFT code, with the same PAW files. A threshold shift is the vacuum step of a blank, which is the same stack with a layer of HfO₂, less this stack's. The blank's layer has as many cations as this one. What HSE06 adds to the blank is taken from a blank with eight. No cell was tested for whether bonds still join the silica to the hafnia.", "check_against_measurements": "At this dose the method failed its check. With La, Al and Y, mean shifts from the blank were 0.37 V off, where predicting no shift gives 0.29, though the three came out in the measured order. From the stack with no layer, which wasn't the check's zero, they were 0.20 V off. The measured values were interpolated or scaled from other doses, and the other elements and quantities are unchecked at this one. No measured shift was compared for Zr.", "limits": "There is no silicon channel, gate metal or fixed charge, and the layer was put at the interface by hand. The potentials have no explicit long-range electrostatics. PET-MAD's energies favour large dipoles more than r²SCAN's do, so it probably exaggerates differences between layers. The slab's free faces can set its gap. The melt's height is fixed by an assumed volume for each oxide, which the added thickness mostly repeats.", "note": "This is one small glass. Its step scatters from glass to glass by 0.6 to 1.2 V, depending on the layer, so only the mean of many is a prediction. A state's shares are as the DFT code divides it among the atoms, and another division would give other shares.", "zero_of_the_shifts": "The blank only adds HfO₂ to HfO₂, which should shift nothing, yet its vacuum step lies 0.41 ± 0.05 V from that of the stack with no layer, for an unknown cause. So the zero of these shifts is unsure by about that much, and those from the blank were mostly more negative than the measured ones. This layer's mean shift is negative from the blank and positive from the stack with no layer, so the calculation doesn't show which way it moves a threshold.", "threshold_shift_of_all_cells_V": {"mean": -0.118, "standard_error": 0.066, "cells": 128, "mean_from_the_stack_with_no_layer": 0.292}, "r2SCAN": {"vacuum_step_hafnia_less_silica_eV": -1.665, "slab_gap_eV": 2.457, "highest_filled_state_shares": {"Si": 0.06, "O": 0.94, "Hf": 0.0, "Zr": 0.0}, "lowest_empty_state_shares": {"Si": 0.0, "O": 0.36, "Hf": 0.12, "Zr": 0.51}, "threshold_shift_V": 0.007, "largest_force_left_eV_per_angstrom": 0.108, "dopants": {"Zr": {"effective_coordination_number": 5.02, "oxygen_bond_angstrom": 2.07, "share_of_its_oxygens_on_Si": 0.12, "share_of_its_oxygens_on_Hf": 0.65}}, "Si_O_Si_bridges": 45, "oxygens_on_one_Si": 6, "O_O_bonds": 0}, "structure_from_the_learned_potentials": {"cell_angstrom": [10.5, 10.5, 30.0], "elements": "Si O Si Si Si O O O O Si O O Si O O O O O Si O O Si O O Si Si O Si O Si O O O O Si O O Si O Si O O O Si Si O Si Si Si O Si O O O Si O O O O O O O O Si O O O O O Si O O Hf O Hf O O O O O O Hf O O O Hf Hf O Hf O O Hf Hf Hf O O Hf O Hf O O Hf Hf Hf O Hf O O O Hf O O Hf Hf Hf O O O O O O Hf O O Hf O O O O O O O O O O Hf O O Hf Hf O O O O Zr O O O O Zr O O O O Zr O O Zr O Zr O O Zr Zr O O O O O Zr O O Zr O O Zr O Zr Zr O", "tags": "000010011100010000011100110110011101101110000110110000111001101111001000221212122212212122222111211121122122221122122121122111222221111112111111111111111111111111111111111111111111", "positions_angstrom": [[8.664, 9.329, 6.109], [10.185, 8.838, 6.048], [7.684, 6.596, 5.962], [7.259, 2.282, 8.388], [6.591, 9.345, 10.914], [2.057, 10.131, 6.03], [5.978, 1.662, 7.594], [2.783, 5.274, 11.185], [4.328, 7.109, 12.312], [2.733, 2.338, 8.97], [9.453, 3.037, 5.115], [3.985, 9.291, 7.505], [4.941, 5.082, 6.135], [9.946, 10.158, 9.665], [10.035, 4.465, 7.364], [1.264, 8.725, 8.093], [8.048, 9.364, 7.629], [1.68, 3.224, 8.161], [7.469, 8.053, 8.428], [2.671, 9.387, 13.024], [3.666, 7.425, 9.676], [1.297, 9.432, 12.211], [6.226, 5.941, 5.619], [8.746, 0.332, 5.498], [5.232, 4.38, 9.092], [3.987, 6.389, 10.911], [8.416, 2.32, 7.272], [8.896, 0.617, 10.369], [4.05, 3.232, 9.413], [5.539, 1.998, 6.048], [4.389, 0.881, 5.778], [0.488, 5.956, 12.303], [9.887, 7.466, 9.442], [7.759, 1.29, 9.482], [3.386, 0.126, 6.819], [2.096, 1.812, 10.388], [0.56, 4.799, 9.86], [2.026, 5.938, 5.982], [7.753, 0.047, 11.48], [5.327, 7.902, 13.363], [6.696, 3.679, 9.011], [6.88, 1.986, 5.125], [7.811, 8.13, 5.36], [4.512, 8.522, 8.806], [0.859, 4.606, 8.278], [9.743, 1.906, 10.98], [0.82, 1.885, 11.442], [1.22, 8.806, 6.472], [1.18, 4.916, 11.339], [5.169, 5.383, 10.372], [9.922, 4.499, 5.735], [8.8, 5.603, 5.34], [1.813, 5.718, 7.583], [5.887, 7.891, 8.287], [0.152, 6.966, 13.53], [1.188, 3.392, 12.041], [6.235, 8.794, 12.368], [4.932, 5.23, 7.738], [3.539, 5.602, 5.516], [1.415, 8.934, 10.685], [0.852, 0.534, 12.317], [0.9, 5.006, 5.219], [5.208, 9.567, 10.02], [0.319, 8.704, 9.452], [7.561, 8.411, 10.028], [6.779, 5.864, 16.548], [4.967, 3.49, 5.824], [1.839, 7.519, 5.729], [1.143, 6.718, 14.793], [8.409, 1.913, 5.701], [7.998, 6.759, 7.576], [3.024, 1.074, 8.063], [6.183, 5.173, 23.359], [7.294, 3.423, 23.069], [4.964, 10.403, 20.657], [10.016, 10.42, 22.871], [3.066, 3.54, 20.287], [7.625, 1.674, 24.883], [6.156, 3.016, 18.852], [4.816, 1.67, 24.835], [10.015, 3.416, 22.867], [3.518, 10.42, 24.458], [0.706, 5.168, 21.177], [2.046, 10.419, 23.066], [7.296, 10.425, 23.069], [10.039, 10.431, 20.714], [0.931, 1.67, 23.348], [5.785, 5.122, 21.194], [0.933, 8.67, 23.351], [2.374, 8.671, 24.881], [2.374, 1.673, 24.874], [8.771, 3.42, 24.456], [0.933, 5.169, 23.349], [9.923, 3.468, 20.76], [8.543, 10.109, 17.904], [6.628, 1.316, 16.744], [6.184, 8.674, 23.357], [6.302, 6.884, 19.061], [9.84, 7.021, 20.581], [8.803, 5.041, 20.203], [4.767, 10.423, 22.875], [4.912, 6.905, 20.646], [2.215, 8.634, 19.58], [8.77, 10.422, 24.458], [7.627, 5.171, 24.885], [4.742, 2.032, 17.395], [10.068, 1.671, 24.827], [4.817, 5.172, 24.834], [2.045, 6.92, 23.067], [6.18, 1.673, 23.358], [4.728, 3.584, 16.295], [6.536, 0.123, 19.335], [3.519, 6.919, 24.459], [3.516, 3.42, 24.458], [7.332, 8.776, 19.007], [10.014, 6.919, 22.867], [4.817, 8.67, 24.831], [4.318, 8.641, 19.316], [2.374, 5.17, 24.88], [0.776, 1.681, 21.257], [7.919, 9.325, 15.192], [8.773, 6.92, 24.459], [7.627, 8.676, 24.884], [5.851, 1.666, 21.331], [5.078, 3.323, 20.536], [2.872, 6.971, 20.639], [4.766, 6.92, 22.874], [10.069, 5.168, 24.824], [4.766, 3.42, 22.875], [2.046, 3.422, 23.062], [10.069, 8.665, 24.827], [9.324, 5.951, 16.78], [0.763, 6.983, 19.164], [5.978, 8.636, 21.206], [0.703, 8.658, 21.186], [9.654, 10.357, 15.964], [2.508, 7.932, 17.593], [7.295, 6.924, 23.074], [6.068, 10.071, 15.678], [7.846, 1.547, 18.413], [5.689, 2.456, 11.891], [8.734, 7.25, 18.872], [4.224, 1.484, 19.359], [4.1, 5.712, 18.921], [3.887, 3.07, 12.282], [3.195, 1.76, 13.565], [0.872, 10.415, 19.182], [4.722, 8.915, 14.519], [5.962, 0.737, 14.038], [8.693, 3.043, 15.624], [0.029, 3.647, 15.401], [6.295, 6.87, 14.186], [4.121, 6.304, 15.909], [8.778, 1.308, 14.573], [4.59, 7.222, 17.542], [4.214, 0.378, 16.264], [9.979, 8.363, 16.302], [2.19, 1.576, 19.652], [2.499, 2.101, 17.588], [2.158, 5.28, 19.53], [8.368, 3.538, 17.65], [4.368, 4.465, 13.452], [0.875, 3.152, 17.12], [0.811, 6.906, 16.738], [8.901, 1.704, 20.2], [8.712, 8.929, 20.631], [9.128, 6.67, 13.986], [6.198, 8.575, 17.13], [7.193, 3.515, 14.316], [5.378, 5.02, 15.088], [1.095, 0.086, 15.385], [2.935, 10.333, 20.602], [8.126, 7.275, 15.524], [0.661, 3.262, 19.192], [1.574, 5.043, 17.521], [2.922, 0.089, 14.596], [9.735, 1.647, 17.064], [7.897, 5.477, 18.237], [7.14, 1.802, 13.109], [0.204, 8.508, 12.996]]}, "structure_after_r2SCAN": {"cell_angstrom": [10.5, 10.5, 30.0], "elements": "Si O Si Si Si O O O O Si O O Si O O O O O Si O O Si O O Si Si O Si O Si O O O O Si O O Si O Si O O O Si Si O Si Si Si O Si O O O Si O O O O O O O O Si O O O O O Si O O Hf O Hf O O O O O O Hf O O O Hf Hf O Hf O O Hf Hf Hf O O Hf O Hf O O Hf Hf Hf O Hf O O O Hf O O Hf Hf Hf O O O O O O Hf O O Hf O O O O O O O O O O Hf O O Hf Hf O O O O Zr O O O O Zr O O O O Zr O O Zr O Zr O O Zr Zr O O O O O Zr O O Zr O O Zr O Zr Zr O", "tags": "000010011100010000011100110110011101101110000110110000111001101111001000221212122212212122222111211121122122221122122121122111222221111112111111111111111111111111111111111111111111", "positions_angstrom": [[8.664, 9.329, 6.109], [10.185, 8.838, 6.048], [7.684, 6.596, 5.962], [7.259, 2.282, 8.388], [6.552, 9.317, 10.896], [2.057, 10.131, 6.03], [5.978, 1.662, 7.594], [2.714, 5.232, 11.058], [4.238, 7.029, 12.255], [2.736, 2.342, 8.952], [9.453, 3.037, 5.115], [3.985, 9.291, 7.505], [4.941, 5.082, 6.135], [9.926, 10.145, 9.624], [10.035, 4.465, 7.364], [1.264, 8.725, 8.093], [8.048, 9.364, 7.629], [1.68, 3.224, 8.161], [7.469, 8.053, 8.428], [2.589, 9.257, 12.946], [3.649, 7.41, 9.634], [1.21, 9.363, 12.15], [6.226, 5.941, 5.619], [8.746, 0.332, 5.498], [5.243, 4.373, 9.075], [3.925, 6.338, 10.842], [8.416, 2.32, 7.272], [8.873, 0.582, 10.335], [4.064, 3.209, 9.4], [5.539, 1.998, 6.048], [4.389, 0.881, 5.778], [0.418, 5.98, 12.15], [9.758, 7.475, 9.293], [7.727, 1.266, 9.474], [3.386, 0.126, 6.819], [2.113, 1.844, 10.395], [0.471, 4.75, 9.83], [2.026, 5.938, 5.982], [7.729, 0.004, 11.452], [5.263, 7.793, 13.269], [6.71, 3.686, 8.998], [6.88, 1.986, 5.125], [7.811, 8.13, 5.36], [4.512, 8.522, 8.806], [0.859, 4.606, 8.278], [9.716, 1.877, 10.94], [0.784, 1.867, 11.415], [1.22, 8.806, 6.472], [1.128, 4.881, 11.284], [5.146, 5.36, 10.354], [9.922, 4.499, 5.735], [8.8, 5.603, 5.34], [1.813, 5.718, 7.583], [5.887, 7.891, 8.287], [0.038, 6.931, 13.398], [1.102, 3.378, 12.019], [6.178, 8.729, 12.324], [4.932, 5.23, 7.738], [3.539, 5.602, 5.516], [1.31, 8.815, 10.65], [0.824, 0.48, 12.227], [0.9, 5.006, 5.219], [5.172, 9.575, 10.015], [0.241, 8.658, 9.388], [7.527, 8.396, 10.031], [6.687, 5.662, 16.354], [4.967, 3.49, 5.824], [1.839, 7.519, 5.729], [1.066, 6.616, 14.61], [8.409, 1.913, 5.701], [7.998, 6.759, 7.576], [3.024, 1.074, 8.063], [6.147, 4.968, 23.061], [7.258, 3.218, 22.771], [4.916, 10.218, 20.369], [9.98, 10.215, 22.573], [3.024, 3.375, 20.025], [7.589, 1.469, 24.585], [6.113, 2.864, 18.612], [4.78, 1.465, 24.537], [9.979, 3.211, 22.569], [3.482, 10.215, 24.16], [0.683, 4.965, 20.883], [2.01, 10.214, 22.768], [7.26, 10.22, 22.772], [10.004, 10.239, 20.408], [0.895, 1.465, 23.05], [5.746, 4.929, 20.907], [0.897, 8.465, 23.053], [2.338, 8.466, 24.583], [2.338, 1.468, 24.576], [8.734, 3.215, 24.158], [0.897, 4.964, 23.051], [9.898, 3.275, 20.469], [8.545, 9.959, 17.731], [6.615, 1.196, 16.512], [6.148, 8.469, 23.059], [6.267, 6.697, 18.814], [9.809, 6.829, 20.313], [8.77, 4.854, 19.961], [4.731, 10.218, 22.577], [4.867, 6.708, 20.359], [2.182, 8.444, 19.282], [8.734, 10.217, 24.16], [7.591, 4.966, 24.587], [4.722, 1.903, 17.175], [10.032, 1.466, 24.53], [4.781, 4.966, 24.536], [2.009, 6.715, 22.769], [6.144, 1.468, 23.06], [4.67, 3.402, 16.016], [6.461, -0.06, 19.029], [3.483, 6.714, 24.161], [3.48, 3.215, 24.16], [7.285, 8.587, 18.802], [9.977, 6.714, 22.569], [4.781, 8.465, 24.533], [4.284, 8.443, 19.024], [2.338, 4.965, 24.582], [0.751, 1.476, 20.962], [7.895, 9.214, 14.975], [8.737, 6.715, 24.161], [7.591, 8.471, 24.587], [5.834, 1.462, 21.043], [5.022, 3.124, 20.295], [2.834, 6.775, 20.35], [4.73, 6.716, 22.576], [10.032, 4.963, 24.526], [4.73, 3.215, 22.578], [2.01, 3.217, 22.765], [10.033, 8.46, 24.529], [9.23, 5.769, 16.553], [0.72, 6.788, 18.887], [5.956, 8.445, 20.896], [0.679, 8.466, 20.889], [9.621, 10.21, 15.759], [2.46, 7.744, 17.32], [7.259, 6.719, 22.776], [6.06, 9.948, 15.492], [7.819, 1.385, 18.18], [5.665, 2.284, 11.689], [8.687, 7.067, 18.628], [4.18, 1.334, 19.135], [4.06, 5.54, 18.618], [3.869, 2.897, 12.056], [3.177, 1.623, 13.379], [0.842, 10.223, 18.882], [4.659, 8.775, 14.44], [5.869, 0.612, 13.868], [8.628, 2.939, 15.428], [-0.034, 3.494, 15.147], [6.249, 6.742, 14.031], [4.06, 6.122, 15.639], [8.713, 1.203, 14.374], [4.57, 7.036, 17.251], [4.211, 0.21, 16.132], [9.909, 8.217, 16.132], [2.144, 1.384, 19.353], [2.499, 1.941, 17.321], [2.127, 5.086, 19.242], [8.333, 3.369, 17.456], [4.327, 4.323, 13.202], [0.856, 2.958, 16.827], [0.727, 6.729, 16.541], [8.863, 1.514, 19.964], [8.686, 8.732, 20.395], [9.023, 6.594, 13.827], [6.263, 8.347, 16.862], [7.125, 3.41, 14.124], [5.342, 4.843, 14.832], [1.071, 0.005, 15.245], [2.898, 10.134, 20.304], [8.023, 7.156, 15.386], [0.628, 3.044, 18.9], [1.509, 4.852, 17.258], [2.91, -0.015, 14.471], [9.682, 1.51, 16.836], [7.815, 5.29, 18.026], [7.086, 1.668, 12.957], [0.075, 8.506, 12.954]]}, "run_times": ["melt and quench of 2 cells with the learned potential PET-MAD, 64 runs (180 atoms): 3,702 to 5,894 s each on 4 vCPUs (AMD EPYC, Intel Xeon).", "r²SCAN relaxation, 128 runs (180 atoms): 91 to 1,520 s each on 16 vCPUs (AMD EPYC, Intel Xeon).", "HSE06 single point, 4 runs (180 atoms): 464 to 622 s each on 16 vCPUs (AMD EPYC)."]}